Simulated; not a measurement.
{"formula": "CeSn3", "space_group": "Pm-3m", "property": "the elastic constants, and the bulk, shear and Young's moduli", "method": {"name": "small strains, starting from the crystal as relaxed in BLYP", "program": "our DFT code", "run_in": "BLYP", "as_run": ["Our DFT code strained the relaxed crystal, in BLYP."], "in_general": "The cell is strained slightly along each independent direction, its atoms are relaxed, and the elastic constants are read from the stresses, in the ground state's own method and magnetic order. The moduli are Hill's means for a dense polycrystal at 0 K. They say how a perfect crystal gives at first, and nothing of when it yields or breaks. Our DFT code, VASP or ABINIT gives the forces and stresses, and our own scripts fit the constants to them. Outside our DFT code they also relax the atoms, and they correct VASP's stress for its cutoff."}, "notes": ["Our DFT code strained the relaxed crystal, in BLYP."], "structure": {"cell": {"a": 4.873}, "sites": [["Ce", "1a", 0, 0, 0], ["Sn", "3c", 0, 0.5, 0.5]], "relaxed_in": "BLYP", "starting_structure": "a measured one from the Crystallography Open Database"}, "values": {"bulk_modulus_in_GPa": 45, "shear_modulus_in_GPa": 20, "Young's_modulus_in_GPa": 52}, "notes_on_the_results": {"notes": ["Elastic constants in GPa (atoms relaxed under strains of about 2%): C₁₁ = 64.3, C₁₂ = 34.9, C₄₄ = 24.8.", "A polycrystal, by Hill's mean: bulk modulus 44.7 GPa, shear modulus 20.1 GPa, Young's modulus 52.4 GPa, Poisson's ratio 0.30."]}, "run_times": {"this_calculation": ["Our DFT code, BLYP relaxation in a fixed cell for the elastic constants, 3 runs (8 atoms, 10×10×10 k-mesh, spin-polarised, 1 step): 27 to 41 s each on 16 vCPUs, summing to 1.8 min."]}}